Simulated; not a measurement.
{"series": "Capture at the levels of Pb_Ga in wurtzite GaN", "what_changes": "the charge", "about": "These values are gathered from the members' own records, and the series may have further members that aren't given here. A pair of members is compared in the methods that have both. The methods disagree on it if two put it in opposite orders, each by more than any stated margin, and it's otherwise too close to tell if one is within that margin. Signs are counted likewise. A percentage is null where the mean size is within the margin. Agreement between methods doesn't show that they're right.", "quantities": [{"quantity": "the level above the valence band, in eV", "methods_and_checks": ["DFT, in supercells of 120 to 224 sites, with the screened hybrid HSE06, r²SCAN with 1/ε∞ of exact exchange (DD-r²SCAN), the middle-range hybrid HISS and plain r²SCAN. Each has its own band edges and its own curves, along the line between the two charges' minima. A small v is a vacancy. HSE06's levels passed their lab check, missing 55 measured ones, mostly in Si, Ge and GaN, by 0.13 eV on average (10% of the gap), while HISS's and r²SCAN's failed it. HSE06's differences within a host missed by 0.14 eV, nearly their own mean size, its only three in oxides were about 0.4 eV too shallow, and no gate oxide or silicon nitride was checked."], "members": [{"member": "(+1/0)", "HSE06": 2.73, "DD-r²SCAN": 2.9, "HISS": 3.21, "r²SCAN": 2.05}, {"member": "(0/-1)", "note": "It's outside the gap in r²SCAN.", "HSE06": 3.1, "DD-r²SCAN": 3.34, "HISS": 3.53, "r²SCAN": 2.5}], "agreement": {"margin": 0.03, "all methods": {"on_each_member's_sign": {"agree": 2, "disagree": 0}, "on_each_pair's_order": {"disagree": 0}}, "DD-r²SCAN against HSE06": {"on_each_member's_sign": {"agree": 2, "disagree": 0}, "on_each_pair's_order": {"disagree": 0}, "mean_difference": 0.205, "mean_absolute_difference_as_percent_of_the_mean_size": 7.0, "mean_absolute_difference_in_changes_between_members_as_percent_of_their_mean_size": 18.9}, "HISS against HSE06": {"on_each_member's_sign": {"agree": 2, "disagree": 0}, "on_each_pair's_order": {"disagree": 0}, "mean_difference": 0.455, "mean_absolute_difference_as_percent_of_the_mean_size": 15.6, "mean_absolute_difference_in_changes_between_members_as_percent_of_their_mean_size": 13.5}, "r²SCAN against HSE06": {"on_each_member's_sign": {"agree": 2, "disagree": 0}, "on_each_pair's_order": {"disagree": 0}, "mean_difference": -0.64, "mean_absolute_difference_as_percent_of_the_mean_size": 22.0, "mean_absolute_difference_in_changes_between_members_as_percent_of_their_mean_size": 21.6}}}, {"quantity": "the mean of the two charges' relaxation energies, in eV", "methods_and_checks": ["DFT, in supercells of 120 to 224 sites, with the screened hybrid HSE06, r²SCAN with 1/ε∞ of exact exchange (DD-r²SCAN), the middle-range hybrid HISS and plain r²SCAN. Each has its own band edges and its own curves, along the line between the two charges' minima. A small v is a vacancy. These missed their lab check: 20 in HSE06, mostly in GaN, were too large by 0.17 eV on average (53% of their mean), as an offset and not a factor, though changes within a host were good to 28%."], "members": [{"member": "(+1/0)", "note": "HSE06's and r²SCAN's rest on an extended curve.", "HSE06": 0.67, "DD-r²SCAN": 0.7, "HISS": 0.8, "r²SCAN": 0.59}, {"member": "(0/-1)", "HSE06": 0.62, "DD-r²SCAN": 0.64, "HISS": 0.73, "r²SCAN": 0.51}], "agreement": {"margin": 0.03, "all methods": {"on_each_member's_sign": {"agree": 2, "disagree": 0}, "on_each_pair's_order": {"disagree": 0}}, "DD-r²SCAN against HSE06": {"on_each_member's_sign": {"agree": 2, "disagree": 0}, "on_each_pair's_order": {"disagree": 0}, "mean_difference": 0.025, "mean_absolute_difference_as_percent_of_the_mean_size": 3.9, "mean_absolute_difference_in_changes_between_members_as_percent_of_their_mean_size": 20.0}, "HISS against HSE06": {"on_each_member's_sign": {"agree": 2, "disagree": 0}, "on_each_pair's_order": {"disagree": 0}, "mean_difference": 0.12, "mean_absolute_difference_as_percent_of_the_mean_size": 18.6, "mean_absolute_difference_in_changes_between_members_as_percent_of_their_mean_size": 40.0}, "r²SCAN against HSE06": {"on_each_member's_sign": {"agree": 2, "disagree": 0}, "on_each_pair's_order": {"disagree": 0}, "mean_difference": -0.095, "mean_absolute_difference_as_percent_of_the_mean_size": 14.7, "mean_absolute_difference_in_changes_between_members_as_percent_of_their_mean_size": 60.0}}}, {"quantity": "the classical barrier to capturing an electron, in eV, where the level is in the gap and the curves give one under 2.5", "methods_and_checks": ["DFT, in supercells of 120 to 224 sites, with the screened hybrid HSE06, r²SCAN with 1/ε∞ of exact exchange (DD-r²SCAN), the middle-range hybrid HISS and plain r²SCAN. Each has its own band edges and its own curves, along the line between the two charges' minima. A small v is a vacancy. These missed their lab check: half of 16 in HSE06 were 0.12 to 2.3 eV where the measured activation energy is under 0.09, so a high one doesn't show that the real capture is slow."], "members": [{"member": "(+1/0)", "note": "HSE06's, DD-r²SCAN's, HISS's and r²SCAN's rest on an extended curve.", "HSE06": 0.01, "DD-r²SCAN": 0.01, "HISS": 0.0, "r²SCAN": 0.03}, {"member": "(0/-1)", "DD-r²SCAN": 0.03, "HISS": 0.01}]}, {"quantity": "the classical barrier to capturing a hole, in eV, where the level is in the gap and the curves give one under 2.5", "methods_and_checks": ["DFT, in supercells of 120 to 224 sites, with the screened hybrid HSE06, r²SCAN with 1/ε∞ of exact exchange (DD-r²SCAN), the middle-range hybrid HISS and plain r²SCAN. Each has its own band edges and its own curves, along the line between the two charges' minima. A small v is a vacancy. These missed their lab check: half of 16 in HSE06 were 0.12 to 2.3 eV where the measured activation energy is under 0.09, so a high one doesn't show that the real capture is slow."], "members": [{"member": "(+1/0)"}, {"member": "(0/-1)", "note": "HSE06's rests on an extended curve."}]}]}